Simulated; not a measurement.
{"formula": "Hf6RuSi2", "space_group": "P-62m", "property": "optical response and colour of a metal", "method": {"name": "r²SCAN", "program": "dft", "known_error": "In our tests on 21 metals, its reflectance near 633 nm missed the measured one by 4 percentage points in the median, but by 19 to 28 in copper, TiN and AuAl₂, and in an earlier test by 38 in VN."}, "notes": ["The spectrum is that of independent particles, without local fields or spin–orbit coupling. The free electrons' damping isn't calculated, but taken as 0.1 eV. The transitions between bands are smeared by 0.1 eV, and their lifetimes, which would smooth peaks and dips, are left out.", "A reflectance is a flat surface's at normal incidence, and the colour is that of its mirror reflection in daylight. They and ε are means over polarisations. The film is free-standing and has that mean ε, and the sunlight is AM1.5G. The sphere is far smaller than the wavelength, and a value for a range is a mean over photon energy.", "The lowest plasmon is taken as the first energy at which ε₁ rises through zero with an ε₂ under 2, or under 5 if that zero is sharp. The strongest peak of energy loss can lie far higher. Over 8 eV ε₁ often grazes zero, so the plasmon can be many eV wide, and another zero could have counted. Its energy hasn't been tested against measurement."], "values": {"unscreened_plasma_energy_of_free_electrons_eV": 3.52, "least_unscreened_plasma_energy_over_polarisations_eV": 2.61, "polarisation_of_plasmon_and_onset": "along c", "lowest_plasmon_eV": 18.31, "interband_onset_eV": null, "reflectance_percent": {"450 nm": 51, "550 nm": 50, "633 nm": 54, "650 nm": 55}, "permittivity_at_633_nm": {"ε1": -0.52, "ε2": 20}, "interband_ε2": {"0.5 eV": 78, "0.75 eV": 45, "1 eV": 38, "1.25 eV": 24, "1.5 eV": 26, "2 eV": 19, "3 eV": 16, "5 eV": 11}, "plasmonic_quality_−ε1/ε2_at_633_nm": 0.03, "colour_CIELAB": {"L*": 77, "a*": 4, "b*": 1, "C*": 4}, "sunlight_absorbed_by_an_opaque_piece_percent": 42, "daylight_through_a_10_nm_film_percent": 26, "width_of_hyperbolic_range_eV": 0.0, "absorption_of_a_small_sphere_in_water_um2_per_um3": {"400 to 700 nm": 14, "700 to 1350 nm": 4.9}, "mean_interband_ε2_from_800_to_2500_nm": 39}, "structure": {"cell": {"a": 7.561, "c": 3.449}, "sites": [["Hf", "3f", 0.4082, 0, 0], ["Hf", "3g", 0.7397, 0, 0.5], ["Ru", "1a", 0, 0, 0], ["Si", "2d", "1/3", "2/3", 0.5]], "relaxed_in": "r²SCAN", "starting_structure": "a guess, made by putting other elements into a structure that a learned potential had relaxed, and scaling its cell"}, "ground_state": {"method": "r²SCAN", "program": "dft", "energy_above_hull_meV_per_atom": 161, "magnetic_order": "none"}, "notes_on_the_results": {"notes": ["The free electrons' plasma energy is 3.52 eV (2.6 across c and 4.8 along c). The plasmon is given for light polarised along c, where the crystal conducts best. That polarisation's ε₁ first rises through zero at 3.53 eV, but with an ε₂ of 10 that is too damped to count as a plasmon. The lowest zero that is sharp, or has little loss, is the plasmon at 18.31 eV.", "For light polarised along c, the ε₂ of the transitions between bands is already over 1 at 0.3 eV, the lowest energy that is looked at, so no onset is given. A clear window, in which it stays under 1 just above the plasmon, is looked for only where the plasmon lies under 5 eV.", "At 633 nm, by axis, ε is 2.0 + 19i across c and −5.5 + 20i along c. Depending on the polarisation, it reflects 52% across c and 59% along c, a contrast of 8 points by the unrounded values.", "The absorption of a small sphere of it in water has no strong, clear peak between 0.5 and 5 eV, but rises to 47 μm² per μm³ by 5 eV. The sphere's plasmon needs ε₁ near −3.5 and a small ε₂.", "From 1.04 eV to 3.43 eV, ε₁ is negative for one polarisation and positive for another, and that is the widest of several such stretches. But to count as hyperbolic it has to be larger in size than ε₂ in both, and no such range is 0.05 eV wide. Within that stretch it comes nearest at 1.43 eV, where ε is 7.7 + 26i across c and −7.6 + 24i along c."]}, "run_times": {"this_property": ["r²SCAN single point with independent-particle optics (9 atoms, 468 k-points, 178 bands, k·p interpolation between the k-points): 2.8 min on 4 vCPUs (AMD EPYC)."]}}